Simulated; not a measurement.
{"formula": "Ba3Ni7B2", "space_group": "R-3m", "property": "Bader charges", "method": {"name": "r²SCAN, with Bader's analysis of the density", "program": "our DFT code", "known_error": "In our tests on over 100 crystals, our DFT code's and VASP's mean charges of an element differed by 0.01 e in the median, and by about 0.3 e at most, in perchlorates, where our DFT code's match a calculation with all the electrons."}, "notes": ["Sites are numbered by element in the order of the structure's list, and are given only where an element's atoms differ by 0.05 e or more.", "A Bader charge is not an oxidation state: in a salt it's usually smaller, and in an alloy it also counts how the atoms share the space.", "Our own script averages the atoms' charges, and gives any maximum of the density on a bond between two like atoms of a non-metal or metalloid to those atoms.", "Electrons between the atoms, as in an electride, count as an atom's unless the density has a maximum there."], "structure": {"cell": {"a": 5.411, "c": 22.17}, "sites": [["Ba", "3a", 0, 0, 0], ["Ba", "6c", 0, 0, 0.1455], ["Ni", "3b", 0, 0, 0.5], ["Ni", "18h", 0.1577, 0.8423, 0.3929], ["B", "6c", 0, 0, 0.3279]], "relaxed_in": "r²SCAN", "starting_structure": "a calculated one from the Alexandria database"}, "values": {"mean_charges_e": {"Ba": 1.0, "Ni": -0.32, "B": -0.38}, "charges_of_unlike_sites_e": {"Ba1": 1.08, "Ba2": 0.96, "Ni1": -0.56, "Ni2": -0.28}, "mean_basin_volumes_Å3": {"Ba": 21.9, "Ni": 14.9, "B": 8.6}}, "ground_state": {"method": "r²SCAN", "program": "our DFT code", "energy_above_hull_meV_per_atom": 144, "magnetic_order": "none"}, "run_times": {"this_property": ["Our DFT code, r²SCAN single point with Bader charges (12 atoms, 500 k-points): 57 s on 4 vCPUs (Intel Xeon)."]}}